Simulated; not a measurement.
{"formula": "BaMnP2S8", "space_group": "P-3", "property": "lattice thermal conductivity", "of": {"temperature_K": 600}, "method": {"name": "the phonons' Boltzmann equation with three-phonon, four-phonon and isotope scattering but none by spins, and wave-like tunnelling between branches, on forces from r²SCAN", "program": "The DFT code, phono3py 4.13 and FourPhonon 1.3, with our own scripts for the force constants", "known_error": "In our test of r²SCAN near 300 K on 7 crystals with such strongly damped phonons, it was typically a factor of 1.4 from the measured value, and mostly too low. None of those was a metal or a magnet, or held hydrogen."}, "notes": ["The crystal is taken as perfectly ordered, and any mixing of its elements on one kind of site, as in a solid solution, would usually lower the conductivity, and greatly if their masses differ widely.", "The conductivity is a mean over directions, for the perfect lattice as it is at 0 K, whether or not that survives to this temperature.", "The forces are those of the ferromagnetic state that was calculated, at 0 K. Heat that the spins carry is left out, and so is their scattering of phonons. That scattering would lower the lattice's part, above all where the spins are disordered. In our test at 300 K, MnF₂, MnO and MnTe, and NiO and Fe₂O₃ with a U, came out at 0.7 to 1.4 times their measured conductivities, but Cr₂O₃ at 3.4 times.", "The strongest bonds set the cubic forces' share, which says little of a loosely held atom.", "The carriers' medians are weighted by the heat that each mode carries, and that of the free path needn't be the product of the other two. These medians follow whichever modes still carry the heat, so more scattering can raise them.", "Branches are counted from the lowest at each wavevector.", "The phonons' mesh has 847 wavevectors, and a listed mode's share of the heat is that of all its equivalent wavevectors together. The modes nearest Γ also stand for the longer waves that the mesh misses, so their shares, and those of the lowest frequencies, depend on the mesh. The four-phonon rates are sampled at random, so the lifetime and share of a mode that is scattered mostly that way can be far off.", "Tunnelling between branches is in the conductivity, and is left out of the shares of the heat and of the medians.", "An element's sites are numbered in the order in which the structure lists them.", "The heat capacity and the diffusivity too are the vibrations' alone.", "Wavevectors q are in the reciprocal axes of the conventional cell.", "The remaining notes are on the crystal's structure and ground state.", "r²SCAN can choose the wrong magnetic order, or give one to a crystal that really has none."], "caution": "Some of these results are doubtful; see the notes after them.", "values": {"conductivity_W_per_m_K": 0.8, "conductivity_by_axis_W_per_m_K": {"a": 0.92, "b": 0.92, "c": 0.57}, "isotopically_pure_conductivity_W_per_m_K": 0.8, "conductivity_in_100_nm_grains_W_per_m_K": 0.74, "conductivity_by_axis_within_one_100_nm_grain_W_per_m_K": {"a": 0.85, "b": 0.85, "c": 0.52}, "frequency_below_which_heat_is_carried_in_100_nm_grains_cm-1": {"50%": 51, "90%": 220}, "percent_of_heat_by_the_lowest_three_branches_in_100_nm_grains": 56, "lattice_thermal_diffusivity_mm2_per_s": 0.43, "isochoric_heat_capacity_MJ_per_m3_K": 1.84, "heat_carriers": {"median_free_path_nm": 4.6, "median_speed_km_per_s": 2.2, "median_lifetime_ps": 2.0, "percent_of_heat_capacity_that_carries_half_the_heat": 0.76}, "frequency_below_which_heat_is_carried_cm-1": {"50%": 44, "90%": 213}, "percent_of_heat_by_frequency_cm-1": {"0 to 50": 55, "50 to 100": 16, "100 to 150": 11, "150 to 200": 6, "200 to 250": 4, "250 to 300": 4, "over 300": 4}, "percent_of_heat_by_branch": {"1": 20, "2": 22, "3": 20, "4": 2, "5": 4, "6": 4, "7 to 36": 29}, "modes_that_carry_the_most_heat": [{"branch": 3, "at": "q = (1/11, 0, 0)", "equivalent_wavevectors": 6, "frequency_cm-1": 30, "speed_km_per_s": 4.7, "lifetime_ps": 7.3, "percent_of_heat": 6.7}, {"branch": 2, "at": "q = (1/11, 0, 0)", "equivalent_wavevectors": 6, "frequency_cm-1": 19, "speed_km_per_s": 3.3, "lifetime_ps": 13, "percent_of_heat": 5.8}, {"branch": 1, "at": "q = (1/11, 0, 0)", "equivalent_wavevectors": 6, "frequency_cm-1": 16, "speed_km_per_s": 2.8, "lifetime_ps": 15, "percent_of_heat": 5.0}, {"branch": 2, "at": "q = (0, 1/11, 1/7)", "equivalent_wavevectors": 6, "frequency_cm-1": 26, "speed_km_per_s": 3.2, "lifetime_ps": 7.6, "percent_of_heat": 2.7}, {"branch": 3, "at": "q = (1/11, 0, 1/7)", "equivalent_wavevectors": 6, "frequency_cm-1": 39, "speed_km_per_s": 4.3, "lifetime_ps": 4.0, "percent_of_heat": 2.7}, {"branch": 3, "at": "q = (0, 1/11, 1/7)", "equivalent_wavevectors": 6, "frequency_cm-1": 35, "speed_km_per_s": 4.1, "lifetime_ps": 4.1, "percent_of_heat": 2.5}, {"branch": 3, "at": "q = (0, 0, 1/7)", "equivalent_wavevectors": 2, "frequency_cm-1": 22, "speed_km_per_s": 3.8, "lifetime_ps": 11, "percent_of_heat": 2.3}, {"branch": 2, "at": "q = (1/11, 0, 1/7)", "equivalent_wavevectors": 6, "frequency_cm-1": 22, "speed_km_per_s": 2.6, "lifetime_ps": 8.2, "percent_of_heat": 2.0}], "heat_capacity_weighted_anharmonic_linewidth_percent_of_frequency": 6.8, "cubic_forces_at_classical_thermal_displacements_percent_of_harmonic": 26, "four_phonon_percent_of_heat_carrying_phonons_scattering": 17, "tunnelling_percent_of_conductivity": 38}, "structure": {"cell": {"a": 5.882, "c": 8.662}, "sites": [["Ba", "1a", 0, 0, 0], ["Mn", "1b", 0, 0, 0.5], ["P", "2d", "1/3", "2/3", 0.2726], ["S", "2d", "1/3", "2/3", 0.0418], ["S", "6g", 0.0026, 0.3217, 0.6657]], "relaxed_in": "r²SCAN", "starting_structure": "a calculated one from the Alexandria database"}, "ground_state": {"method": "r²SCAN", "program": "dft", "energy_above_hull_meV_per_atom": 98, "magnetic_order": "ferromagnetic", "kind_of_order_is_decided_in_this_method": false}, "notes_on_the_results": {"notes": ["The force constants were fitted to the forces in 118 randomly displaced supercells, without the long-range forces of Born charges, which couldn't be calculated.", "The conductivity would be 14% higher without four-phonon scattering, and unchanged in the relaxation-time approximation.", "Our own correction for the longest sound waves, which phono3py's mesh samples poorly, gives 9% of the conductivity.", "The grains' walls are taken to scatter every phonon. The conductivity in grains includes 0.31 W/(m K) of tunnelling, which was calculated again with the walls' scattering added to the modes' widths. The values by axis within one grain include tunnelling.", "Tunnelling isn't calculated again for the mean values without four-phonon scattering and with one isotope of each element, but is held at 0.31 W/(m K).", "By the fitted force constants, the lowest optical mode at Γ is 66 cm⁻¹, moving the atoms mostly perpendicular to c, with 58% of its kinetic energy on Ba and 28% on S (26% on S2); and the lowest mode of the waves that double the cell, at A, is 47 cm⁻¹, moving the atoms mostly perpendicular to c, with 76% of its kinetic energy on Ba and 21% on S (12% on S1). A mode can be low because its atoms are heavy, so these shares needn't show which atom is held most loosely.", "At 600 K its phonons are strongly damped. Heat then also shifts their frequencies, which is left out, and can change the value by a third or more.", "A separate calculation of its harmonic spectrum, by frozen waves, found no imaginary mode at its own wavevectors.", "The remaining notes are on the crystal's structure and ground state.", "The magnetic order is undecided, since the lowest states are too close to rank with confidence.", "The gap depends on the order: in r²SCAN and on the same k-points, another state, with opposed spins and no net moment, has a gap that is 0.06 eV wider.", "Without a U, the gap in r²SCAN of a compound with moments on an open d shell can be several times too narrow."]}, "run_times": {"this_property": ["Drawing of randomly displaced supercells: 2 s on 4 vCPUs (AMD EPYC).", "r²SCAN single point, 122 runs (spin-polarised): from 17 s (36 atoms, 3×3×3 k-mesh) to 2.7 min (60 atoms, 30 k-points) on 16 vCPUs, summing to 84 min.", "PBEsol+U single point, 8 runs (12 atoms, spin-polarised): from 8 s to 23 s (both of those: 36 k-points) on 4 vCPUs (Intel Xeon), summing to 2.1 min.", "PBEsol+U single point (12 atoms, 375 k-points, spin-polarised): 9 s on 16 vCPUs (AMD EPYC).", "PBEsol+U search for the lowest filling of the orbitals, 2 runs (12 atoms, 12 k-points, spin-polarised, light settings): 7 to 8 s each on 4 vCPUs (Intel Xeon).", "PBEsol+U relaxation, 2 runs (12 atoms, spin-polarised): 14 s (81 k-points, 7 steps) and 23 s (192 k-points, 4 steps) on 16 vCPUs.", "PBEsol+U single point with band energies, 5 runs (12 atoms, 375 k-points, spin-polarised): from 8 s (bands at 7 k-points) to 21 s (bands at 180 k-points) on 16 vCPUs (AMD EPYC), summing to 57 s.", "phono3py and FourPhonon, phonon Boltzmann transport with three-phonon scattering and randomly sampled four-phonon processes, after a fit of force constants to given forces (12 atoms, 847 three-phonon q-points): 6.5 min on 16 vCPUs (AMD EPYC).", "Together these used 25 vCPU-hours."]}}